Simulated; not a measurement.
{"material": "amorphous Ga₃₈Bi₃₆Te₂₆ oxide", "nominal_atomic_percent": {"Bi": 13.69, "Ga": 14.45, "O": 61.98, "Te": 9.89}, "how_its_cells_were_made": "The learned potential PET-MAD-S 1.6 cooled 6 melts of about 100 atoms (starting temperature 3400 to 4200 K) at 74 to 93 K/ps, with its pressure corrected to DFT's, to 45% of their starting temperature, and then to 300 K in a few ps. VASP, in r²SCAN+rVV10 without spin, then relaxed each glass's atoms and volume at 0 K. Springs kept the hot anions from pairing. So fast a quench leaves more disorder than a real glass has, and the composition may really crystallise or unmix.", "cell": "Number 4 of 6. One cell's values scatter about the glass's.", "atoms_in_the_cell": {"Bi": 14, "Ga": 14, "O": 62, "Te": 10}, "structure": {"method": "A learned potential's quench, last relaxed in r²SCAN+rVV10 by our DFT code.", "cubic_cell_side_angstrom": 11.55, "positions_angstrom": {"Bi": [[9.65, 9.07, 3.97], [9.27, 0.99, 4.16], [6.18, 2.37, 8.88], [3.35, 4.59, 10.35], [1.25, 5.64, 7.21], [9.13, 4.46, 9.37], [3.06, 2.2, 7.35], [10.48, 4.71, 3.07], [4.48, 2.11, 1.03], [10.81, 10.7, 0.93], [0.19, 6.71, 11.13], [9.43, 8.28, 8.52], [5.42, 10.28, 8.5], [2.54, 8.15, 9.33]], "Ga": [[6.61, 4.29, 0.09], [6.74, 6.21, 2.66], [1.29, 7.42, 3.46], [0.31, 2.68, 9.14], [6.04, 1.38, 5.49], [3.85, 3.78, 4.17], [8.85, 1.98, 7.23], [8.51, 1.7, 0.93], [3.89, 7.1, 0.98], [0.21, 0.43, 6.65], [6.82, 3.34, 3.26], [0.01, 2.78, 0.35], [2.07, 4.76, 1.89], [3.98, 7.23, 3.99]], "O": [[10.08, 5.77, 7.59], [7.83, 3.5, 7.8], [2.32, 7.24, 5.02], [8.4, 10.7, 4.68], [3.17, 11.51, 0.13], [0.95, 1.69, 10.69], [10.25, 8.63, 1.48], [2.76, 7.98, 2.46], [5.74, 3.74, 1.79], [7.7, 7.06, 8.44], [7.18, 5.86, 0.89], [7.75, 1.9, 2.61], [9.82, 5.98, 1.28], [11.28, 3.98, 10.54], [2.94, 3.44, 0.72], [6.67, 5.15, 9.85], [7.98, 3.02, 11.28], [3.36, 1.37, 9.43], [0.07, 10.17, 6.52], [5.12, 7.04, 2.43], [3.65, 8.81, 0.16], [8.95, 7.88, 6.13], [4.34, 9.06, 4.46], [7.94, 9.66, 9.55], [7.79, 1.91, 5.53], [1.59, 3.64, 8.2], [5.09, 6.28, 5.15], [0.41, 8.75, 4.4], [4.68, 6.34, 10.92], [7.58, 4.94, 3.67], [0.62, 5.95, 2.7], [4.44, 3.68, 8.24], [9.78, 7.09, 10.28], [0.63, 3.56, 1.88], [2.91, 2.33, 3.45], [1.25, 8.02, 7.38], [8.01, 7.64, 2.73], [2.46, 5.97, 0.51], [8.47, 11.41, 0.51], [3.29, 5.18, 3.2], [10.12, 2.68, 8.53], [0.42, 3.42, 4.55], [1.31, 10.21, 1.74], [7.89, 0.66, 8.14], [5.57, 11.51, 4.42], [10.2, 1.19, 6.21], [10.41, 10.88, 2.95], [6.07, 9.71, 6.57], [5.26, 1.24, 7.14], [3.38, 6.19, 7.65], [10.34, 5.97, 4.85], [0.8, 8.66, 10.46], [10.34, 1.7, 1.16], [6.53, 0.32, 10.31], [3.15, 10.29, 8.66], [0.96, 1.0, 8.23], [1.47, 0.95, 5.36], [5.25, 8.08, 8.88], [5.14, 3.26, 10.91], [5.47, 2.88, 4.45], [1.23, 6.17, 9.27], [3.5, 4.19, 5.93]], "Te": [[8.75, 7.48, 0.91], [3.14, 10.06, 1.52], [4.83, 5.32, 6.82], [8.9, 6.01, 6.09], [8.34, 11.48, 9.97], [1.61, 9.16, 5.9], [2.06, 0.1, 9.94], [6.45, 7.09, 10.0], [6.08, 9.72, 4.71], [1.08, 1.89, 3.73]]}}, "density": {"method": "The volume that VASP's r²SCAN+rVV10 gave after the learned potential's quench.", "known_error": "It was 4% from the measured density (root mean square) in 45 oxide glasses and dense films.", "g_per_cm3": 6.65}, "thermal_conductivity": {"method": "Calculated by the harmonic theory of Allen and Feldman, in r²SCAN+rVV10 without spin, by our plane-wave PAW DFT code. That relaxed the cell's atoms again at its volume, to 0.003 eV/Å, and found its force constants by perturbation theory, at 500 eV and Γ. They were interpolated to 4×4×4 wavevectors, with the long-ranged forces of the Born charges. A mode's diffusivity sums its couplings to the others by the heat flux, and we gave that sum's delta function a Gaussian's standard deviation of 0.89 meV, which is four spacings of the lower half of the modes. The modes have Bose–Einstein statistics, and the structure is frozen at every temperature. Anharmonicity, the long free paths of sound waves, any electrons' heat and a film's interfaces are left out.", "known_error": "It usually reads low, and it failed its check on films. For about 55 bulk oxide glasses at room temperature, it gave a median 0.8 of the measured value, and 0.65 to 1.1 for eight in ten. About a quarter of those were measured as diffusivities, which we multiplied by our own heat capacities. For 19 oxide and nitride films the median was 0.8 too, but that range was 0.5 to 1.6, and it predicted the changes between one laboratory's films no better than assuming none. In–Zn and In–Ga–Zn oxides read 0.45 to 0.75, and no oxide of Hf or Zr could be checked. Other temperatures are nearly unchecked, and the cold values can be much lower still, as Si₃N₄'s was at 100 K.", "at_300_k_w_per_m_k": 0.541, "along_x_y_and_z_at_300_k_w_per_m_k": [0.534, 0.552, 0.536], "by_temperature_w_per_m_k": {"100 K": 0.303, "150 K": 0.397, "200 K": 0.462, "250 K": 0.509, "300 K": 0.541, "400 K": 0.581, "500 K": 0.603, "600 K": 0.616}}, "dielectric_response": {"method": "Perturbation theory in r²SCAN+rVV10 by our DFT code, on a shifted 2×2×2 mesh, with the ions' part from the harmonic modes at Γ. One soft mode can dominate that part in a cell.", "known_error": "These weren't themselves checked against measurements. In 356 oxide cells both constants were a median 2% above those of a method in VASP, whose static constant erred by about 25% against measured oxides. That one was 1.6 to 1.8 times too high for five of nine films with much La or Zr, and only 0.4 to 0.6 of the four highest measured constants, those of Nb₂O₅, SrTa₂O₆, LaLuO₃ and a bismuth borate.", "electronic_dielectric_constant": 4.45, "static_dielectric_constant": 22.8, "mean_born_charges_e": {"Bi": 4.14, "Ga": 3.09, "O": -2.27, "Te": 3.92}}, "run_times": ["r²SCAN+rVV10 relaxation, perturbation theory with a field and Allen–Feldman sums in our DFT code (100 atoms): 778 s on 16 vCPUs (AMD EPYC)."]}